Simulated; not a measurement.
{"formula": "KTlAgCl4", "space_group": "Cmcm", "property": "electric field gradients and quadrupole couplings", "method": {"name": "r²SCAN+rVV10", "program": "dft", "known_error": "In our tests on 74 crystals, 83 quadrupole couplings of various elements lay typically 10% from the measured ones, and within 25% four times in five, though small ones can be far off."}, "notes": ["The gradients are for atoms at rest. Vzz is the tensor's principal value of largest size. A coupling is the size of eQVzz/h, for the isotope's tabulated quadrupole moment Q (Stone, IAEA, INDC(NDS)-0833, 2021). A site's number counts its element's sites in the structure's order.", "Spin–orbit coupling is left out, which can move the gradients at and beside Tl. In our tests it moved some heavy elements' by next to nothing, and Bi's in Bi₂Se₃ by over half.", "We haven't compared a gradient at Tl with measurement, so the known error doesn't cover it."], "caution": "Some of these results are doubtful; see the notes after them.", "values": {"sites": {"K": {"Vzz_1e21_V_per_m2": -0.82, "asymmetry": 0.1, "isotope": "39K", "quadrupole_coupling_size_MHz": 1.2, "highest_NQR_line_MHz": 0.602}, "Tl": {"Vzz_1e21_V_per_m2": -8.48, "asymmetry": 0.1}, "Ag": {"Vzz_1e21_V_per_m2": -4.89, "asymmetry": 0.0}, "Cl1": {"Vzz_1e21_V_per_m2": 10.6, "asymmetry": 0.13, "Vzz_axis": "along b (towards a neighbouring Ag)", "isotope": "35Cl", "quadrupole_coupling_size_MHz": 21.0, "highest_NQR_line_MHz": 10.5}, "Cl2": {"Vzz_1e21_V_per_m2": 8.29, "asymmetry": 0.19, "Vzz_axis": "along b (towards a neighbouring Ag)", "isotope": "35Cl", "quadrupole_coupling_size_MHz": 16.4, "highest_NQR_line_MHz": 8.24}, "Cl3": {"Vzz_1e21_V_per_m2": 19.2, "asymmetry": 0.09, "Vzz_axis": "towards a neighbouring Ag", "isotope": "35Cl", "quadrupole_coupling_size_MHz": 37.9, "highest_NQR_line_MHz": 19.0}}}, "structure": {"cell": {"a": 6.998, "b": 15.757, "c": 7.013}, "sites": [["K", "4c", 0, 0.1115, 0.25], ["Tl", "4c", 0, 0.3947, 0.25], ["Ag", "4c", 0, 0.7513, 0.25], ["Cl", "4c", 0, 0.5844, 0.25], ["Cl", "4c", 0, 0.9174, 0.25], ["Cl", "8d", 0.25, 0.25, 0]], "relaxed_in": "r²SCAN+rVV10", "starting_structure": "a calculated one from the Alexandria database"}, "ground_state": {"method": "r²SCAN+rVV10", "program": "dft", "energy_above_hull_meV_per_atom": 67, "magnetic_order": "none"}, "notes_on_the_results": {"notes": ["By Löwdin's projections, Cl1's p orbital along the axis of Vzz holds 1.72 electrons, and the two across it 1.91 each on average; Cl2's p orbital along the axis of Vzz holds 1.79 electrons, and the two across it 1.92 each on average; Cl3's p orbital along the axis of Vzz holds 1.66 electrons, and the two across it 1.92 each on average. These counts move charge from anions to cations, so they compare only between sites with like neighbours, and to about 0.03 electron. In our tests such counts followed large changes of a gradient, but not always those of about 10%.", "At K, Tl and Ag, a coarser mesh of k-points may change the gradient by up to a quarter, or by 0.04 × 10²¹ V/m² where it is small."]}, "run_times": {"this_property": ["r²SCAN+rVV10 single point with electric field gradients, 2 runs (14 atoms): 21 s (300 k-points) and 27 s (480 k-points) on 16 vCPUs (Intel Xeon).", "r²SCAN+rVV10 single point (14 atoms, 256 k-points): 81 s on 16 vCPUs (Intel Xeon).", "Together these used 34 vCPU-minutes."]}}